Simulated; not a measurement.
{"property": "capture of carriers at a defect's level", "host": "monoclinic HfO₂", "formula": "HfO2", "space_group": "P2_1/c", "defect": "F on a site of O next to Mg on a site of Hf", "symbol": "F_O–Mg_Hf", "level": "(0/-1)", "lies_on": "site 2 of O's 2 kinds (3 Hf at a mean 2.08 Å in the crystal)", "method": "Every value is calculated by DFT, and not measured, in our plane-wave PAW DFT code. Each is under its method's name: the screened hybrid HSE06; DD-r²SCAN, which is r²SCAN with a share of 1/ε∞ = 0.22 of unscreened exact exchange; the middle-range hybrid HISS; or plain r²SCAN, whose gap is too narrow. The cell has 144 sites, on r²SCAN's lattice, with one mean-value k-point and smooth cutoffs centred on 510 eV (HSE06 and HISS) and 570 eV (DD-r²SCAN and r²SCAN). Each charge's start came from a search of many sites, shapes and spins in r²SCAN and HSE06, on an earlier build. HSE06 relaxed those starts. To find two states that a downhill path joins, one charge's structure is then given the other charge and relaxed. Each method relaxed both states at those spins, and followed each along the line through the minima, with closed shells kept unpolarised. Lower electronic states were searched for at both minima's structures, and not at the other points. The points take a looser SCF tolerance than the default, which moved a test's energy by under 0.2 meV. Where the carrier leaves its orbital on the defect, the difference of the two curves is extended as a straight line. Levels have Kumagai and Oba's correction (Phys. Rev. B 89, 195205), and count from that method's own band edges. The ions beyond the cell are added, as a second vibration that a point charge displaces, to the relaxation energies, Huang–Rhys factors, light, barriers and cross-sections. Cross-sections follow Alkauskas, Yan and Van de Walle (Phys. Rev. B 90, 075202), on each method's anharmonic curves. All take HSE06's electron–phonon coupling with the bands within 26 meV of the edge, uncorrected for the cell's charge, and a point charge's Sommerfeld factor at HSE06's harmonic mean mass. That analysis is by our own code. There is no spin–orbit coupling, dispersion term, vibrational entropy or narrowing of the gap by vibrations.", "lab_check": {"result": "This kind missed most of the marks that were set before it was compared with measurements. Only its levels passed. The figures are HSE06's, mostly for Si, Ge and GaN, and no gate oxide or silicon nitride was checked.", "levels": "Passed in HSE06 and DD-r²SCAN, and missed in the other two. 55 of 57 were found, and missed by 0.13 eV on average (10% of the gap), and by up to 0.67. DD-r²SCAN's missed by 0.13, HISS's by 0.18 and r²SCAN's by 0.28. Differences within a host missed by 0.14 eV, which is 90% of their mean size, though those over 0.2 eV had the right sign in 93% of pairs. The only three in oxides (Ga₂O₃ and ZnO) were all about 0.4 eV too shallow (34 to 71% of their depth). HSE06's gaps of GaN and AlN are 8% too narrow, and the other hybrids' 5 to 16% too wide. Oxides' gaps may be further off.", "relaxation_energies": "Missed. 20 were too large by 0.17 eV on average (53% of the measured mean), as an offset and not a factor, and the other hybrids' were larger still. In GaN about 0.07 eV of that comes from how the measured ones are defined. Changes within a host were good to 28%, and those over 0.1 eV had the right sign in 96% of pairs. Ten phonon energies were 37% too low, largely as they leave out the ions beyond the cell.", "light": "Missed. All 16 energies were too low, by 0.45 eV on average (17%; DD-r²SCAN's missed by 12% and HISS's by 11%) and by up to 1.3 in ZnO, though changes over 0.2 eV within a host all had the right sign. Ten widths in GaN were within 11% on average, but their order was unreliable.", "cross_sections": "Missed badly. 30 of 44 got a value. The 16 that release under three times their relaxation energy were off by a median factor of 10, and by up to 10⁵. The other 14 were off by a median factor of about 6,000, and by up to 10¹⁰ or more, nearly all too low, as were all 7 at attractive centres.", "barriers": "Missed. The cross-sections' own had a value for only 11, which missed by 0.02 eV on average, or as much as their size. Of the 16 classical barriers on the curves, 8 were under 0.1 eV, and the rest were 0.12 to 2.3 eV. So a high barrier or a small cross-section here doesn't show that the real capture is slow."}, "known_error": "A random sample, of 69 levels of 25 defects, was repeated in HSE06 in a cell about twice as large, at one k-point. In gaps over 2 eV the levels moved by 0.3% of the gap on average, the relaxation energies by 1.5% of their mean and the barriers by 5% of theirs. In narrower gaps those were 1.3%, 7% and 27%, the last mostly in a few cases. Cross-sections typically moved under twofold, but at worst by over 10⁵ (in Ge). By the later, fuller set of those repeats, about one in nine distances between the minima, and one in seven Huang–Rhys factors, moved by 10% or more. Searching 26 crossings in all coordinates changed their barriers by about 20% of their mean, and lowered 5 by over 0.1 eV. In a small cell, VASP's HSE06 repeated 172 sums of the two relaxation energies to 0.3% of their mean in the wider gaps, and to 0.5% in the narrower. In one more it ended in another electronic state, and was 55% higher. A barrier that rests on an extended curve is rough. Searching 61 defects again, with three times the random moves, found a lower state at 7 of their 183 stable charges (4%).", "definitions": "Q is the mass-weighted distance along the straight line from the higher charge's minimum (x = 0) to the lower's (x = 1). A charge's relaxation energy is its energy at the other's structure above its own minimum. Its phonon energy is from the cell's curvature along Q about that minimum, and its Huang–Rhys factor counts the phonons in its relaxation. A barrier on the curves is the least classical energy at which the two states meet, with the carrier at its band's edge. Tunnelling or a crossing off the line can make a real activation energy far lower, and a repulsive centre's field adds to it. Marcus's is (released − λ)²/4λ, for the mean relaxation energy λ, where the two are within twofold. A capture is inverted if it releases more than the final charge's relaxation energy. Light's energies are vertical ones, between the level and that band's edge. They're given where they lie in the gap and both charges keep the carrier on the defect, and don't show that it glows. A width is at half height, for a Gaussian. It takes one vibration along the line for all those in the cell, and so is narrower than they would give wherever soft and stiff ones both take part. A cross-section is for direct capture by many phonons alone, into one final structure, and is the coefficient over √(3kT/m), with the density-of-states mass. It leaves out capture through excited or hydrogen-like states, other vibrations, Auger capture and light, so a real one can be far larger. The carrier is taken to be in its band, though many oxides trap holes by themselves. A host's atom between the sites, with an empty site beside it, has sometimes just swung aside by about 1 Å, with its bonds whole. A small v is a vacancy.", "notes_with_values_in_HSE06_unless_they_name_another_method": ["In this host HSE06 traps a hole with no defect, about 0.11 eV from its band's edge. So a defect binds one only by as much as its level is deeper than that.", "Some of these results are doubtful; see the notes after them."], "band_gap_eV": {"HSE06": 5.72, "DD-r²SCAN": 6.58, "HISS": 6.58, "r²SCAN": 4.59}, "level_above_valence_band_eV": {"HSE06": 0.84, "DD-r²SCAN": 1.35, "HISS": 1.42, "r²SCAN": 0.17}, "distance_between_the_minima_u½Å": {"HSE06": 3.21, "DD-r²SCAN": 3.29, "HISS": 3.32, "r²SCAN": 2.69}, "longest_move_of_an_atom_Å": {"HSE06": 0.16, "DD-r²SCAN": 0.17, "HISS": 0.17, "r²SCAN": 0.15}, "part_of_each_relaxation_energy_from_ions_beyond_the_cell_eV": 0.28, "states": [{"charge": 0, "net_spin_μB": 1, "structure_in_HSE06": "One Mg lies on a 7-fold site of Hf, with 1 F at 2.07 Å and 6 O at 2.12 to 2.39 Å. One F lies on a 3-fold site of O, with 1 Mg at 2.07 Å, 2 Hf at 2.14 to 2.24 Å and 6 O at 2.48 to 2.77 Å. Those two atoms are 2.07 Å apart.", "relaxation_is_a_rough_one_from_an_extended_curve_in": "HSE06, DD-r²SCAN and r²SCAN", "relaxation_energy_eV": {"HSE06": 1.11, "DD-r²SCAN": 1.34, "HISS": 1.48, "r²SCAN": 0.84}, "phonon_energy_meV": {"HSE06": 28, "DD-r²SCAN": 29, "HISS": 30, "r²SCAN": 22}, "Huang_Rhys_factor": {"HSE06": 32.0, "DD-r²SCAN": 39.0, "HISS": 43.0, "r²SCAN": 29.0}}, {"charge": -1, "net_spin_μB": 0, "structure_in_HSE06": "One Mg lies on a 7-fold site of Hf, with 6 O at 2.06 to 2.35 Å and 1 F at 2.08 Å. One F lies on a 3-fold site of O, with 1 Mg at 2.08 Å, 2 Hf at 2.14 to 2.24 Å and 5 O at 2.48 to 2.78 Å. Those two atoms are 2.08 Å apart.", "relaxation_energy_eV": {"HSE06": 1.43, "DD-r²SCAN": 1.51, "HISS": 1.57, "r²SCAN": 1.08}, "phonon_energy_meV": {"HSE06": 32, "DD-r²SCAN": 32, "HISS": 33, "r²SCAN": 31}, "Huang_Rhys_factor": {"HSE06": 39.0, "DD-r²SCAN": 41.0, "HISS": 42.0, "r²SCAN": 29.0}}], "electron_capture": {"reaction": "F_O–Mg_Hf(0) + e⁻ → F_O–Mg_Hf(-1)", "centre": "neutral", "energy_released_eV": {"HSE06": 4.88, "DD-r²SCAN": 5.23, "HISS": 5.16, "r²SCAN": 4.41}, "barrier_on_the_curves_eV": {"DD-r²SCAN": "over 2.5"}, "Marcus's_barrier_eV": {"HSE06": "over 2.5", "DD-r²SCAN": "over 2.5", "HISS": 2.16, "r²SCAN": "over 2.5"}, "emitted_light_eV": {"HSE06": 3.45, "DD-r²SCAN": 3.72, "HISS": 3.58, "r²SCAN": 3.33}, "its_width_at_0_K_eV": {"HSE06": 0.57, "DD-r²SCAN": 0.57, "HISS": 0.58, "r²SCAN": 0.56}, "doubts_on_the_cross_section": "In HSE06 the capture releases over three times its relaxation energy, where one vibration gives far too little, and other routes usually take over. The coupling along the line is very weak, as it is where symmetry forbids it, so other vibrations, or a band just past the edge, may carry the capture.", "direct_multiphonon_cross_section_at_300_K_cm²": {"HSE06": "under 1e-24", "DD-r²SCAN": "under 1e-24", "HISS": "under 1e-24", "r²SCAN": "under 1e-24"}, "in_HSE06": {"coupling_eV_per_u½Å": 0.0033, "coupling_taken_at": "F_O–Mg_Hf(0)", "Sommerfeld_factor_at_300_K": 1.0}}, "hole_capture": {"reaction": "F_O–Mg_Hf(-1) + h⁺ → F_O–Mg_Hf(0)", "centre": "attractive", "energy_released_eV": {"HSE06": 0.84, "DD-r²SCAN": 1.35, "HISS": 1.42, "r²SCAN": 0.17}, "barrier_rests_on_an_extended_curve_in": "HSE06, DD-r²SCAN and r²SCAN", "barrier_on_the_curves_eV": {"HSE06": 0.02, "DD-r²SCAN": 0.0, "HISS": 0.0}, "Marcus's_barrier_eV": {"HSE06": 0.04, "DD-r²SCAN": 0.0, "HISS": 0.0, "r²SCAN": 0.16}, "absorbed_light_that_frees_the_carrier_eV": {"HSE06": 2.27, "DD-r²SCAN": 2.86, "HISS": 2.99, "r²SCAN": 1.25}, "doubts_on_the_cross_section": "A value over 1.4e-14 cm² passes what s-wave scattering allows at 300 K, so it only shows that the capture is very fast.", "direct_multiphonon_cross_section_at_300_K_cm²": {"HSE06": 5.9e-13, "DD-r²SCAN": 1.2e-12, "HISS": 1.2e-12, "r²SCAN": 4.5e-15}, "its_range_among_the_hybrids_in_decades": 0.3, "in_HSE06": {"coupling_eV_per_u½Å": 0.045, "coupling_taken_at": "F_O–Mg_Hf(0)", "Sommerfeld_factor_at_300_K": 15.0, "coefficient_at_300_K_cm³_per_s": 3.9e-06, "cross_section_cm²": {"150 K": 1.2e-12, "450 K": 3.9e-13}, "its_activation_energy_near_300_K_eV": -0.03}}, "agreement_between_methods": {"the_level_lies": {"in the gap's lower half": "HSE06, DD-r²SCAN, HISS and r²SCAN"}, "the_lower_barrier_on_the_curves_is": {"the hole's": "HSE06, DD-r²SCAN, HISS and r²SCAN"}, "the_electron's_capture_is": {"inverted": "HSE06, DD-r²SCAN, HISS and r²SCAN"}, "the_hole's_capture_is": {"not inverted": "HSE06, HISS and r²SCAN", "inverted": "DD-r²SCAN"}, "range_of_λ_among_the_hybrids_as_percent_of_its_mean": 18}, "atoms_in_HSE06": {"orbital_that_takes_the_carrier": "By Löwdin's projections at x = 0.5 and one k-point, which can make like atoms differ, it has 66% on O5 (mostly p), 7% on O11 (mostly p) and 5% on O2 (mostly p), and 5% on the half of the atoms that is furthest from the defect.", "bonds_and_near_distances_that_change_most_Å_from_0_to_-1": ["Hf4–O5 2.168 → 1.990", "Hf3–O5 2.230 → 2.068", "O3–Mg1 2.129 → 2.264", "Hf4–O14 2.096 → 2.216", "Hf4–O13 2.194 → 2.312", "O5–Mg1 2.166 → 2.061"], "columns": "atom | place at x = 0, in Å from the defect's middle | move to x = 1, in Å | moments at x = 0 and 1, in μB | Bader charges likewise", "nearest_atoms": ["Mg1 | -0.90 0.51 -0.08 | 0.07 0.12 -0.05 | 0.01 0.00 | 1.78 1.78", "F1 | 0.90 -0.51 0.08 | 0.02 0.02 -0.01 | 0.00 0.00 | -0.83 -0.84", "O1 | -1.46 -0.88 -1.59 | 0.01 0.01 -0.01 | 0.00 0.00 | -1.44 -1.43", "O2 | 0.01 1.29 1.67 | -0.03 -0.05 0.09 | 0.04 0.00 | -1.37 -1.38", "O3 | -1.90 -0.99 1.06 | 0.01 0.00 -0.01 | 0.00 0.00 | -1.43 -1.42", "Hf1 | 2.17 -2.06 -0.64 | 0.01 0.00 0.00 | 0.00 0.00 | 2.79 2.79", "O4 | -2.40 1.73 0.85 | 0.01 0.01 0.01 | 0.00 0.00 | -1.45 -1.44", "O5 | 0.46 1.97 -0.92 | -0.07 0.13 0.02 | 0.80 0.00 | -0.85 -1.39", "Hf2 | 1.67 0.23 2.05 | 0.00 0.00 0.01 | 0.00 0.00 | 2.78 2.77", "O6 | -1.94 1.72 -1.86 | -0.05 -0.01 0.00 | 0.00 0.00 | -1.41 -1.42", "O7 | 3.16 -0.94 1.00 | 0.01 -0.01 0.00 | 0.00 0.00 | -1.41 -1.42", "O8 | 1.38 -1.32 -2.46 | 0.01 -0.01 -0.01 | 0.00 0.00 | -1.36 -1.36", "O9 | 0.40 -3.04 -0.85 | 0.00 0.01 0.00 | 0.00 0.00 | -1.36 -1.36", "O10 | 0.51 -1.31 2.70 | 0.02 -0.03 -0.01 | 0.00 0.00 | -1.37 -1.37", "Hf3 | -0.40 2.78 -2.81 | 0.05 -0.06 0.08 | 0.00 0.00 | 2.77 2.76", "O11 | 0.83 1.27 -3.44 | 0.02 -0.01 -0.07 | 0.06 0.00 | -1.34 -1.36", "Hf4 | 2.20 3.23 -0.60 | -0.15 -0.07 -0.02 | 0.01 0.00 | 2.76 2.75", "O12 | 0.91 4.61 0.14 | 0.04 0.11 -0.02 | 0.03 0.00 | -1.35 -1.36", "O13 | 3.26 4.24 1.03 | -0.01 -0.01 0.01 | 0.00 0.00 | -1.41 -1.41", "O14 | 3.70 4.32 -1.57 | -0.02 -0.01 -0.01 | 0.00 0.00 | -1.40 -1.42"]}, "curves_in_HSE06": {"columns": "x | Q in u½Å | the cell's energy in eV above its own minimum, of F_O–Mg_Hf(0) | of F_O–Mg_Hf(-1). Brackets mark a point that the curve leaves out, as one charge's electrons are changing their state there or before it, and a dash one that wasn't obtained.", "points": ["-1.59 | -5.12 | 2.602 | 6.929", "-1.17 | -3.76 | 1.400 | 4.971", "-0.77 | -2.47 | 0.601 | 3.385", "-0.38 | -1.21 | 0.146 | 2.116", "0.00 | 0.00 | 0.000 | 1.148", "0.25 | 0.80 | 0.061 | 0.660", "0.50 | 1.61 | 0.238 | 0.300", "1.00 | 3.21 | (0.667) | 0.000", "1.34 | 4.31 | (0.831) | 0.150", "1.68 | 5.38 | (1.273) | 0.613", "2.01 | 6.45 | (2.047) | 1.414", "2.35 | 7.54 | (3.219) | 2.615"]}, "host_crystal": {"primitive_cell_Å": ["5.1136 0.0000 -0.0068", "0.0000 5.1816 0.0000", "-0.8647 0.0000 5.2237"], "supercell_matrix": [[-1, 2, -1], [1, 2, 1], [2, -1, -1]], "nearest_image_Å": 12.4, "means_over_directions_in_r²SCAN": {"optical_permittivity": 4.55, "static_permittivity": 17.6, "mean_longitudinal_optical_phonon_meV": 83}, "masses_of_one_band_and_valley_in_HSE06": {"electron": {"density_of_states": 1.6, "harmonic_mean": 1.3}, "hole": {"density_of_states": 3.1, "harmonic_mean": 2.7}}}, "notes_on_the_results": {"notes_with_values_in_HSE06_unless_they_name_another_method": ["F_O–Mg_Hf(0) is never the lowest charge (a negative U), by at least 0.32 eV: +1 and -1 are equal at 1.09 eV from the valence band's edge.", "This F_O–Mg_Hf(-1) lies 0.07 eV above the lowest that was found at that charge, and so is metastable. The level between the two charges' lowest states is at 0.77 eV from the valence band's edge."]}, "run_times": ["HSE06 relaxation and search for lower electronic states in our DFT code, 4 runs (144 atoms): 30 to 60 s each on one H100.", "HSE06 in our DFT code: both charges' relaxations, the points of both curves, and the searches for lower electronic states (144 atoms): 302 s on one H100.", "HSE06 relaxation of the perfect supercell, and band edges in the primitive cell, in our DFT code (144 atoms): 19 s on one H200.", "HSE06 electron–phonon couplings with the band edges in our DFT code (144 atoms): 133 s on one H100.", "DD-r²SCAN in our DFT code: both charges' relaxations, the points of both curves, and the searches for lower electronic states (144 atoms): 337 s on one H100.", "DD-r²SCAN relaxation of the perfect supercell, and band edges in the primitive cell, in our DFT code (144 atoms): 26 s on one H200.", "HISS in our DFT code: both charges' relaxations, the points of both curves, and the searches for lower electronic states (144 atoms): 358 s on one H100.", "HISS relaxation of the perfect supercell, and band edges in the primitive cell, in our DFT code (144 atoms): 49 s on one H200.", "r²SCAN in our DFT code: both charges' relaxations, the points of both curves, and the searches for lower electronic states (144 atoms): 1,829 s on 32 vCPUs (Intel Xeon Platinum 8488C).", "r²SCAN relaxation of the perfect supercell, and band edges in the primitive cell, in our DFT code (144 atoms): 21 s on 32 vCPUs (AMD EPYC)."]}